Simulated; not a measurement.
{"material": "amorphous Al₀.₆Ta₀.₄O₁.₉ on monolayer MoS₂", "family": "amorphous insulators on monolayer channels", "design": {"channel": "MoS2", "host": "Al", "guest": "Ta", "share": 0.4, "nitrogen": 0}, "what": "one periodic stack of amorphous Al₀.₆Ta₀.₄O₁.₉ and monolayer MoS₂, with two interfaces", "formula": "Al24Mo12Ta16H8O80S24", "method": "A stack is periodic, with one perfect trigonal prismatic sheet of 12 formula units between the two faces of a film of the insulator. The film was melted and quenched alone by the learned potential PET-MAD, with every mass set to 25 u, and four hydrogens on each face, which extra anions balance (two H₂O in an oxide). Restraints kept it within 21 Å, the anions apart, and each hydrogen on an anion near its face. That potential, with D3's dispersion, laid the sheet on the film and set the stack's height. Then r²SCAN+rVV10 relaxed its atoms for up to about eight steps at Γ, and r²SCAN at one other k-point lined up the sheet and the film's middle by the potentials at their atoms. The insulator's edges are medians over 6 cells of the glass alone, which PET-MAD quenched and r²SCAN relaxed. They are from PBE0 with 1/ε∞ of exact exchange, in one snapshot of PET-MAD's zero-point and 300 K vibrations. The sheet is cut from the 2H crystal, as r²SCAN+rVV10 relaxes that. Its edges are the free sheet's in HSE06, each moved as spin–orbit coupling moves r²SCAN's. The code is our DFT code, but for the crystal, the spin–orbit shifts and the glass's ε∞, which are VASP's.", "check_against_measurements": {"summary": "This method failed its check, against 20 barriers for holes by photoemission on MoS₂ and WS₂ of one or more layers. A change of insulator was 1.31 eV off (root mean square), where 0.5 was allowed and predicting no change gives 1.28. The values were 1.0 eV off, and the worst, one each of TiO₂ and ZnO, 2.5 eV. Three changes of channel on silica were 0.95 eV off, against 0.57. Six conduction edges by internal photoemission were from 0.4 eV too low to 1.4 eV too high. These figures are from before hydrogen was tethered to the anions in the melt. The channel's gap, which the barrier for electrons subtracts, is unchecked, as are the density, the permittivity and the bonds.", "properties": {}}, "caveats": ["The barriers rest on the dipoles of the film's faces, which the potential and the assumed amount of hydrogen set, and the standard errors leave that out. The potential feels no long-range field, and nothing keeps a film unpolarised. So a stack's barriers are for the film's middle, between faces whose own can differ by 2 eV. An insulator that is grown on a sheet may meet it quite differently, and its screening of the sheet's gap isn't included.", "A stack has a gap if r²SCAN gives it over 0.3 eV at its one k-point. The others are averaged in, and the mean is unsound if they are the majority.", "By our own rule, a cell is partly crystallised if its cations' strongest Bragg peak is over half a perfect crystal's. Glassy ones have 0.15 to 0.4 of it, and some lie between.", "The hybrid's gaps of these glasses can miss those of real films by about 2 eV either way. Silica's is 9.9 eV against a measured 8.9 (Afanas'ev and Stesmans, 2000).", "The quick quench leaves defects in some films, such as molecules of water, or silicon with under four anions."], "against_photoemission": "This very pair wasn't compared. In the check's Al₂O₃ on monolayer MoS₂, the insulator's conduction edge over the channel's valence edge is 0.31 eV above one group's measured value, and the barrier for holes is 0.61 eV below one group's measured value. In the check's Al₂O₃ on multilayer MoS₂, the barrier for holes is within 0.1 eV of the median of 2 series of measurements (whose values span 0.0 eV). In the check's Al₀.₇₁Hf₀.₂₉O₁.₆₅ on multilayer MoS₂, the barrier for holes is 0.25 eV below one group's measured value. This design may miss by another amount.", "this_stack": {"electron_barrier_ev": 1.957, "hole_barrier_ev": 2.442, "r2scan_gap_at_one_k_point_ev": 2.136}, "mean_of_all_stacks": {"electron_barrier_ev": 1.763, "hole_barrier_ev": 2.636, "percent_with_a_gap": 100.0}, "partly_crystallised": false, "strongest_bragg_peak_of_the_cations": 0.293, "closest_pair_across_without_hydrogen": {"atoms": "S–O", "angstrom": 3.15}, "hydrogens_on_no_anion": 0, "quench_ps": 14.7, "structure_from_learned_potential": {"lattice_angstrom": [[11.0, 0.0, 0.0], [-5.5, 9.526, 0.0], [0.0, 0.0, 27.472]], "sites_fractional": [["Mo", 0.1762, 0.6601, 0.0533], ["S", 0.8401, 0.3261, 0.9973], ["S", 0.8404, 0.3263, 0.1106], ["Mo", 0.3405, 0.9938, 0.054], ["S", 0.0068, 0.6605, 0.9982], ["S", 0.0097, 0.6609, 0.1088], ["Mo", 0.174, 0.1611, 0.0545], ["S", 0.8405, 0.8286, 0.9981], ["S", 0.8411, 0.8283, 0.1111], ["Mo", 0.3404, 0.4937, 0.0542], ["S", 0.0078, 0.1605, 0.9976], ["S", 0.0073, 0.1612, 0.1109], ["Mo", 0.5069, 0.8271, 0.0539], ["S", 0.1743, 0.4925, 0.9971], ["S", 0.1736, 0.4941, 0.1104], ["Mo", 0.5067, 0.3264, 0.0547], ["S", 0.1741, 0.9951, 0.9976], ["S", 0.1739, 0.994, 0.1108], ["Mo", 0.6739, 0.6607, 0.0545], ["S", 0.3409, 0.3273, 0.998], ["S", 0.3402, 0.3278, 0.111], ["Mo", 0.8408, 0.9945, 0.0544], ["S", 0.5077, 0.6602, 0.9976], ["S", 0.5069, 0.6614, 0.1108], ["Mo", 0.6733, 0.1598, 0.054], ["S", 0.3415, 0.8281, 0.9971], ["S", 0.3403, 0.8271, 0.1103], ["Mo", 0.839, 0.4918, 0.054], ["S", 0.507, 0.1609, 0.9977], ["S", 0.5069, 0.1595, 0.1108], ["Mo", 0.0073, 0.8289, 0.0541], ["S", 0.6724, 0.4925, 0.9982], ["S", 0.6741, 0.4941, 0.1111], ["Mo", 0.0074, 0.3268, 0.0539], ["S", 0.6741, 0.9937, 0.9975], ["S", 0.6732, 0.9936, 0.1107], ["O", 0.8028, 0.7154, 0.536], ["Ta", 0.537, 0.8279, 0.3582], ["Ta", 0.1898, 0.9123, 0.7592], ["O", 0.1012, 0.1301, 0.4329], ["O", 0.4285, 0.3844, 0.2404], ["Al", 0.8596, 0.7168, 0.751], ["Al", 0.32, 0.592, 0.6966], ["Al", 0.8843, 0.9612, 0.7248], ["O", 0.9413, 0.7126, 0.6185], ["Al", 0.8441, 0.4575, 0.68], ["O", 0.4434, 0.5193, 0.6937], ["O", 0.4221, 0.8146, 0.4273], ["Ta", 0.7542, 0.6011, 0.5926], ["O", 0.978, 0.4878, 0.8019], ["O", 0.8394, 0.9549, 0.5878], ["O", 0.419, 0.3457, 0.6139], ["Ta", 0.0127, 0.8247, 0.3469], ["O", 0.7499, 0.2142, 0.8088], ["O", 0.371, 0.3466, 0.3928], ["O", 0.7332, 0.4496, 0.634], ["O", 0.8282, 0.3155, 0.716], ["O", 0.187, 0.5507, 0.5725], ["Ta", 0.9241, 0.319, 0.3687], ["O", 0.2661, 0.7011, 0.6655], ["O", 0.5919, 0.6274, 0.4435], ["Ta", 0.3484, 0.1892, 0.3602], ["O", 0.8172, 0.0314, 0.8692], ["O", 0.6705, 0.8801, 0.4108], ["Al", 0.026, 0.6071, 0.4361], ["O", 0.2401, 0.2155, 0.3014], ["O", 0.3196, 0.2513, 0.7263], ["Ta", 0.9916, 0.1261, 0.6043], ["O", 0.0039, 0.914, 0.7505], ["Ta", 0.1878, 0.4408, 0.8097], ["O", 0.579, 0.3315, 0.7683], ["Ta", 0.7812, 0.3857, 0.7881], ["O", 0.2322, 0.5381, 0.7522], ["O", 0.8626, 0.1535, 0.4053], ["O", 0.644, 0.6614, 0.6236], ["O", 0.4971, 0.7605, 0.6987], ["O", 0.924, 0.6878, 0.2063], ["Al", 0.6745, 0.4134, 0.3286], ["O", 0.1016, 0.8061, 0.6988], ["O", 0.4605, 0.6342, 0.3578], ["O", 0.672, 0.8978, 0.309], ["Al", 0.0824, 0.6277, 0.84], ["O", 0.6409, 0.4477, 0.5436], ["O", 0.1524, 0.1575, 0.6431], ["Al", 0.3843, 0.9587, 0.5823], ["O", 0.1995, 0.57, 0.8568], ["O", 0.7384, 0.4411, 0.8477], ["O", 0.4169, 0.1021, 0.4039], ["O", 0.2321, 0.9139, 0.4632], ["O", 0.202, 0.4262, 0.6624], ["Al", 0.6001, 0.6821, 0.6829], ["O", 0.3985, 0.887, 0.5252], ["O", 0.973, 0.0201, 0.3433], ["O", 0.2023, 0.9793, 0.3496], ["O", 0.9815, 0.6523, 0.8852], ["O", 0.9817, 0.6678, 0.3124], ["O", 0.1664, 0.3839, 0.4818], ["O", 0.1875, 0.8335, 0.5724], ["O", 0.41, 0.8891, 0.3424], ["Al", 0.8057, 0.6184, 0.8643], ["Ta", 0.1235, 0.7466, 0.6381], ["Al", 0.089, 0.448, 0.6194], ["O", 0.4682, 0.2774, 0.8598], ["O", 0.043, 0.3117, 0.323], ["O", 0.0322, 0.264, 0.8132], ["O", 0.8178, 0.0495, 0.7603], ["Al", 0.8517, 0.1326, 0.818], ["Ta", 0.4495, 0.9034, 0.6789], ["O", 0.8994, 0.0769, 0.6768], ["Al", 0.2193, 0.8078, 0.5112], ["O", 0.5028, 0.2658, 0.3229], ["O", 0.9442, 0.0826, 0.2553], ["O", 0.6258, 0.0546, 0.6865], ["Ta", 0.3128, 0.9008, 0.4042], ["O", 0.7046, 0.4964, 0.2736], ["O", 0.3239, 0.9516, 0.6438], ["Al", 0.5415, 0.7591, 0.4619], ["O", 0.8842, 0.8067, 0.3992], ["Al", 0.8398, 0.9412, 0.2909], ["O", 0.03, 0.4691, 0.4064], ["Al", 0.7978, 0.143, 0.708], ["Al", 0.1725, 0.2337, 0.4889], ["Al", 0.2162, 0.5367, 0.5109], ["O", 0.6597, 0.522, 0.3746], ["Ta", 0.4057, 0.2745, 0.796], ["Al", 0.7948, 0.8673, 0.5327], ["Al", 0.5019, 0.5227, 0.3909], ["O", 0.8634, 0.579, 0.4486], ["O", 0.275, 0.0795, 0.7968], ["O", 0.7243, 0.6582, 0.9098], ["Ta", 0.9131, 0.0112, 0.4173], ["O", 0.7595, 0.7743, 0.7153], ["O", 0.0862, 0.158, 0.5455], ["O", 0.0118, 0.5356, 0.6498], ["O", 0.3457, 0.2665, 0.5036], ["O", 0.8734, 0.8024, 0.2918], ["O", 0.4716, 0.1366, 0.5673], ["O", 0.8306, 0.7045, 0.8112], ["O", 0.3604, 0.9275, 0.7363], ["O", 0.1456, 0.7803, 0.8051], ["O", 0.9584, 0.2759, 0.6067], ["O", 0.6339, 0.8517, 0.5163], ["O", 0.4863, 0.8752, 0.6068], ["O", 0.7802, 0.3417, 0.345], ["Al", 0.4789, 0.7974, 0.5492], ["Ta", 0.3051, 0.3238, 0.6684], ["Ta", 0.4663, 0.2962, 0.5541], ["O", 0.1388, 0.6386, 0.4864], ["O", 0.8803, 0.9538, 0.48], ["Al", 0.8601, 0.6479, 0.2642], ["O", 0.8357, 0.5527, 0.7314], ["O", 0.3365, 0.4018, 0.8121], ["O", 0.4018, 0.651, 0.5076], ["O", 0.1134, 0.7491, 0.392], ["Al", 0.7567, 0.6346, 0.4265], ["Al", 0.0629, 0.1748, 0.3002], ["H", 0.9059, 0.609, 0.1864], ["H", 0.5287, 0.4232, 0.2486], ["H", 0.3114, 0.2798, 0.276], ["H", 0.4192, 0.3677, 0.2059], ["H", 0.9973, 0.653, 0.9201], ["H", 0.7389, 0.0109, 0.8893], ["H", 0.5696, 0.3306, 0.8669], ["H", 0.719, 0.7411, 0.9028]]}, "structure_after_r2scan": {"lattice_angstrom": [[11.0, 0.0, 0.0], [-5.5, 9.526, 0.0], [0.0, 0.0, 27.472]], "sites_fractional": [["Mo", 0.2245, 0.6579, 0.0501], ["S", 0.8898, 0.3245, 0.9929], ["S", 0.8895, 0.3242, 0.1068], ["Mo", 0.3898, 0.9912, 0.05], ["S", 0.0568, 0.6583, 0.9943], ["S", 0.0567, 0.6576, 0.1065], ["Mo", 0.2233, 0.1581, 0.0501], ["S", 0.8908, 0.8254, 0.9931], ["S", 0.8895, 0.8258, 0.107], ["Mo", 0.3902, 0.4917, 0.0501], ["S", 0.0573, 0.1586, 0.993], ["S", 0.0565, 0.1582, 0.1068], ["Mo", 0.5566, 0.8245, 0.0499], ["S", 0.224, 0.4915, 0.993], ["S", 0.2236, 0.4912, 0.107], ["Mo", 0.5568, 0.3248, 0.0498], ["S", 0.2229, 0.9914, 0.9932], ["S", 0.2235, 0.9918, 0.1071], ["Mo", 0.7238, 0.6587, 0.0498], ["S", 0.3898, 0.3249, 0.9932], ["S", 0.3904, 0.3249, 0.1069], ["Mo", 0.8903, 0.9917, 0.0498], ["S", 0.5565, 0.6578, 0.9931], ["S", 0.5573, 0.6585, 0.1069], ["Mo", 0.7231, 0.158, 0.0498], ["S", 0.3901, 0.8246, 0.993], ["S", 0.3905, 0.8249, 0.1068], ["Mo", 0.8888, 0.4903, 0.05], ["S", 0.5563, 0.1578, 0.9929], ["S", 0.5567, 0.1581, 0.1067], ["Mo", 0.0564, 0.8259, 0.0505], ["S", 0.7232, 0.4918, 0.9928], ["S", 0.7228, 0.4914, 0.1067], ["Mo", 0.0569, 0.3251, 0.0499], ["S", 0.7233, 0.9912, 0.9929], ["S", 0.7235, 0.9914, 0.1066], ["O", 0.8081, 0.732, 0.5446], ["Ta", 0.498, 0.8192, 0.3635], ["Ta", 0.1999, 0.9475, 0.7641], ["O", 0.069, 0.1084, 0.439], ["O", 0.4014, 0.3799, 0.2409], ["Al", 0.8931, 0.72, 0.738], ["Al", 0.3205, 0.5989, 0.7019], ["Al", 0.8851, 0.9696, 0.7293], ["O", 0.9244, 0.7167, 0.6304], ["Al", 0.8502, 0.448, 0.6715], ["O", 0.4448, 0.5218, 0.7044], ["O", 0.3967, 0.8281, 0.4272], ["Ta", 0.7447, 0.6008, 0.5959], ["O", 0.9851, 0.5095, 0.8021], ["O", 0.8134, 0.9757, 0.5903], ["O", 0.419, 0.3393, 0.6195], ["Ta", 0.9826, 0.8179, 0.348], ["O", 0.7434, 0.247, 0.7994], ["O", 0.3422, 0.3389, 0.3925], ["O", 0.7399, 0.4407, 0.6252], ["O", 0.8497, 0.3141, 0.7029], ["O", 0.2381, 0.5785, 0.57], ["Ta", 0.8993, 0.3094, 0.3712], ["O", 0.2535, 0.7069, 0.6747], ["O", 0.5749, 0.6113, 0.445], ["Ta", 0.3206, 0.1842, 0.3585], ["O", 0.7648, 0.0303, 0.8622], ["O", 0.6375, 0.8658, 0.4163], ["Al", 0.9994, 0.5944, 0.4366], ["O", 0.2088, 0.2052, 0.3003], ["O", 0.3193, 0.2449, 0.7298], ["Ta", 0.9862, 0.1301, 0.6067], ["O", 0.023, 0.9534, 0.7549], ["Ta", 0.1622, 0.4498, 0.8131], ["O", 0.5816, 0.3827, 0.7744], ["Ta", 0.7834, 0.4295, 0.7894], ["O", 0.221, 0.5396, 0.7545], ["O", 0.838, 0.1437, 0.4075], ["O", 0.6346, 0.6524, 0.6312], ["O", 0.4939, 0.7642, 0.7003], ["O", 0.9097, 0.6956, 0.2077], ["Al", 0.6505, 0.403, 0.3279], ["O", 0.0709, 0.7926, 0.7099], ["O", 0.4294, 0.6267, 0.3632], ["O", 0.641, 0.8936, 0.3164], ["Al", 0.086, 0.655, 0.8399], ["O", 0.6196, 0.4559, 0.5451], ["O", 0.1497, 0.1739, 0.6478], ["Al", 0.3621, 0.9469, 0.5814], ["O", 0.1928, 0.5872, 0.8598], ["O", 0.7441, 0.4584, 0.8543], ["O", 0.3841, 0.0988, 0.4043], ["O", 0.1996, 0.9014, 0.4658], ["O", 0.2229, 0.4489, 0.6615], ["Al", 0.6011, 0.6841, 0.6909], ["O", 0.3638, 0.8604, 0.5265], ["O", 0.9431, 0.0075, 0.3463], ["O", 0.1718, 0.9728, 0.3498], ["O", 0.9877, 0.6862, 0.8851], ["O", 0.959, 0.6653, 0.3125], ["O", 0.1184, 0.352, 0.4909], ["O", 0.1574, 0.8154, 0.5751], ["O", 0.3672, 0.8719, 0.3425], ["Al", 0.8149, 0.6418, 0.8606], ["Ta", 0.1108, 0.754, 0.6444], ["Al", 0.1208, 0.4723, 0.6164], ["O", 0.4751, 0.3185, 0.8653], ["O", 0.0111, 0.2976, 0.324], ["O", 0.0067, 0.2731, 0.8183], ["O", 0.8055, 0.0544, 0.7602], ["Al", 0.8254, 0.1485, 0.8151], ["Ta", 0.4384, 0.9033, 0.678], ["O", 0.8957, 0.0724, 0.6776], ["Al", 0.1863, 0.7925, 0.513], ["O", 0.4765, 0.2577, 0.3219], ["O", 0.9075, 0.065, 0.2581], ["O", 0.6179, 0.0506, 0.6839], ["Ta", 0.2797, 0.8975, 0.4051], ["O", 0.6861, 0.4858, 0.2728], ["O", 0.3002, 0.9461, 0.6436], ["Al", 0.5335, 0.7443, 0.466], ["O", 0.8564, 0.7952, 0.4025], ["Al", 0.8033, 0.9277, 0.2953], ["O", 0.0148, 0.4623, 0.4071], ["Al", 0.7911, 0.1394, 0.7049], ["Al", 0.1459, 0.2127, 0.4945], ["Al", 0.1934, 0.5228, 0.5053], ["O", 0.6335, 0.5123, 0.373], ["Ta", 0.4046, 0.3012, 0.8023], ["Al", 0.7666, 0.8655, 0.541], ["Al", 0.4773, 0.5142, 0.392], ["O", 0.8338, 0.5575, 0.4486], ["O", 0.2936, 0.1019, 0.8066], ["O", 0.7218, 0.697, 0.8938], ["Ta", 0.8805, 0.9967, 0.4219], ["O", 0.7718, 0.7806, 0.7186], ["O", 0.0724, 0.1206, 0.5497], ["O", 0.0204, 0.5462, 0.6396], ["O", 0.327, 0.2717, 0.5087], ["O", 0.8361, 0.7878, 0.2948], ["O", 0.4496, 0.1256, 0.5653], ["O", 0.8602, 0.6741, 0.7994], ["O", 0.3559, 0.9518, 0.7331], ["O", 0.1649, 0.8132, 0.8083], ["O", 0.9937, 0.3009, 0.6001], ["O", 0.5894, 0.8035, 0.5273], ["O", 0.4534, 0.8593, 0.608], ["O", 0.7551, 0.3326, 0.3476], ["Al", 0.415, 0.7439, 0.5514], ["Ta", 0.3101, 0.3297, 0.6737], ["Ta", 0.4528, 0.2929, 0.5564], ["O", 0.103, 0.6194, 0.4896], ["O", 0.8331, 0.9455, 0.4846], ["Al", 0.8377, 0.6423, 0.2641], ["O", 0.829, 0.5388, 0.7219], ["O", 0.3074, 0.4013, 0.8157], ["O", 0.3676, 0.6353, 0.4915], ["O", 0.0792, 0.741, 0.3941], ["Al", 0.7324, 0.6174, 0.4255], ["Al", 0.0296, 0.1602, 0.3013], ["H", 0.9434, 0.6458, 0.1886], ["H", 0.5005, 0.4146, 0.2491], ["H", 0.2803, 0.2716, 0.2753], ["H", 0.3931, 0.3591, 0.2066], ["H", 0.0047, 0.6776, 0.9194], ["H", 0.7753, 0.0578, 0.8956], ["H", 0.5783, 0.3631, 0.8699], ["H", 0.72, 0.7821, 0.8878]]}, "definitions": "The barrier for holes is the channel's valence edge less the insulator's, and that for electrons is the insulator's conduction edge less the channel's. By our own rule, the glass's valence edge passes over one filled level for every 20 anions, which in oxides usually puts it 0.2 to 0.7 eV under the highest, and with nitrogen can put it further. Its conduction edge passes over up to as many empty levels that are spread over fewer than ten atoms.", "run_times": ["r²SCAN and HSE06 on the channel in our DFT code, 2 runs (3 to 12 atoms): 8 to 30 s each on 16 vCPUs (AMD EPYC, Intel Xeon).", "melt, quench and vibrations of the glass with PET-MAD, 6 runs (110 atoms): 2,132 to 2,252 s each on 4 vCPUs (AMD EPYC).", "r²SCAN relaxation of the glass in our DFT code, 6 runs (110 atoms): 205 to 323 s each on 16 vCPUs (AMD EPYC, Intel Xeon).", "levels of the glass in our DFT code, once with HSE06 and twice with dielectric-dependent PBE0, 6 runs (110 atoms): 183 to 778 s each on 16 vCPUs (AMD EPYC, Intel Xeon).", "melt and quench of the film with PET-MAD, 16 runs (128 atoms): 789 to 2,928 s each on 4 vCPUs (AMD EPYC, Intel Xeon).", "relaxation of the sheet on the film with PET-MAD and D3, 16 runs (164 atoms): 311 to 569 s each on 4 vCPUs (AMD EPYC).", "r²SCAN+rVV10 relaxation of the stack in our DFT code, 16 runs (164 atoms): 71 to 203 s each on 16 vCPUs (AMD EPYC, Intel Xeon)."]}